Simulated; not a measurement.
{"material": "amorphous Si₀.₆Ti₀.₄O₂ on Ge", "family": "amorphous insulators on silicon, germanium and other cubic channels", "design": {"channel": "Ge", "host": "Si", "guest": "Ti", "share": 0.4, "nitrogen": 0}, "what": "one periodic stack of amorphous Si₀.₆Ti₀.₄O₂ and Ge(001), with two interfaces", "formula": "Ti18Ge88O106Si27", "method": "A stack is periodic, with two abrupt interfaces on Ge(001), and has no native oxide, interlayer, hydrogen or fixed charge. The insulator has just enough extra anions to take the electrons of the faces' cut bonds. The insulator was melted and quenched between the faces by the learned potential PET-MAD, with every mass set to 25 u, under restraints that keep the channel whole, its back bonds free of anions, the anions apart and the film unpolarised. Then r²SCAN relaxed it for up to about eight steps at one k-point, with the channel's inner planes held, and lined up the two sides by the potentials at their atoms. The insulator's edges are medians over 6 cells of the glass alone, which PET-MAD quenched and r²SCAN relaxed. They are from PBE0 with 1/ε∞ of exact exchange, in one snapshot of PET-MAD's zero-point and 300 K vibrations. The channel's edges are HSE06's at r²SCAN's lattice, with the valence edge raised as spin–orbit coupling raises r²SCAN's. The code is our DFT code, but for the channel's lattice and spin–orbit shift and the glass's ε∞, which are VASP's.", "check_against_measurements": {"summary": "This method failed its check, against internal photoemission from one group on 12 channels and photoemission from seven groups on silicon. Between channels, a change in the insulator's conduction edge over the channel's valence edge was 0.68 eV off (root mean square), where 0.5 was allowed and predicting no change gives 0.70. A change of insulator was 0.69 eV off for electrons, against 0.64, and 0.87 for holes, against 0.92. Without silica, both were about twice as far off as predicting no change. Against internal photoemission, the conduction edges of insulators other than silica lay 0.5 eV too low on silicon, on average, and 0.5 eV too high on germanium. Barriers for holes were 0.7 eV too high on average, and Al₂O₃'s and HfO₂'s on silicon 0.9 to 2.3 eV too high. Nine of the alloy channels weren't compared, SiGe among them. The channel's gap, which the barrier for electrons subtracts, is unchecked, as are the density, the permittivity and the bonds.", "properties": {}}, "caveats": ["The potential feels no long-range field, and it sets where the ions near the interface end up, and so the interface's dipole. Melting eight pairs again in r²SCAN moved their mean barriers by up to 0.7 eV, and the standard errors leave that out.", "A stack has a gap if r²SCAN gives it over 0.3 eV at its one k-point. The others are averaged in, and the mean is unsound if they are the majority.", "By our own rule, a cell is partly crystallised if its cations' strongest Bragg peak is over half a perfect crystal's. Glassy ones have 0.15 to 0.4 of it, and some lie between.", "The hybrid's gaps of these glasses can miss those of real films by about 2 eV either way. Silica's is 9.9 eV against a measured 8.9 (Afanas'ev and Stesmans, 2000)."], "this_stack": {"electron_barrier_ev": 3.403, "hole_barrier_ev": 3.044, "r2scan_gap_at_one_k_point_ev": 0.728}, "mean_of_all_stacks": {"electron_barrier_ev": 2.337, "hole_barrier_ev": 4.111, "percent_with_a_gap": 80.0}, "partly_crystallised": false, "strongest_bragg_peak_of_the_cations": 0.18, "mean_atom_of_the_channel_faces": {"bonds_to_insulator_anions": 2.0, "bonds_to_insulator_cations": 0.062, "bonds_along_the_face": 0.0, "share_with_under_four_bonds": 0.062}, "largest_force_left_ev_angstrom": 0.13, "quench_ps": 13.8, "structure_from_learned_potential": {"lattice_angstrom": [[11.361, 0.0, 0.0], [0.0, 11.361, 0.0], [0.0, 0.0, 33.29]], "sites_fractional": [["Ge", 0.995, 0.9755, 0.4156], ["Ge", 0.2825, 0.252, 0.4397], ["Ge", 0.0082, 0.4855, 0.4129], ["Ge", 0.2639, 0.7871, 0.4307], ["Ge", 0.4979, 0.0227, 0.4324], ["Ge", 0.8073, 0.2747, 0.4303], ["Ge", 0.4943, 0.4706, 0.4324], ["Ge", 0.7786, 0.7824, 0.425], ["Ge", 0.1456, 0.3547, 0.38], ["Ge", 0.3834, 0.1328, 0.381], ["Ge", 0.1309, 0.8623, 0.3763], ["Ge", 0.384, 0.6258, 0.3914], ["Ge", 0.6429, 0.3736, 0.3891], ["Ge", 0.8822, 0.1273, 0.3821], ["Ge", 0.6198, 0.8866, 0.3868], ["Ge", 0.8789, 0.6321, 0.3828], ["Ge", 0.0042, 0.2501, 0.3392], ["Ge", 0.2541, 0.0049, 0.3401], ["Ge", 0.9985, 0.7454, 0.338], ["Ge", 0.2559, 0.505, 0.3431], ["Ge", 0.5101, 0.2598, 0.3422], ["Ge", 0.7482, 0.0032, 0.3423], ["Ge", 0.5033, 0.7507, 0.3441], ["Ge", 0.7522, 0.5037, 0.3429], ["Ge", 0.125, 0.125, 0.2986], ["Ge", 0.375, 0.375, 0.2986], ["Ge", 0.125, 0.625, 0.2986], ["Ge", 0.375, 0.875, 0.2986], ["Ge", 0.625, 0.125, 0.2986], ["Ge", 0.875, 0.375, 0.2986], ["Ge", 0.625, 0.625, 0.2986], ["Ge", 0.875, 0.875, 0.2986], ["Ge", 0.0, 0.0, 0.256], ["Ge", 0.25, 0.25, 0.256], ["Ge", 0.0, 0.5, 0.256], ["Ge", 0.25, 0.75, 0.256], ["Ge", 0.5, 0.0, 0.256], ["Ge", 0.75, 0.25, 0.256], ["Ge", 0.5, 0.5, 0.256], ["Ge", 0.75, 0.75, 0.256], ["Ge", 0.125, 0.375, 0.2133], ["Ge", 0.375, 0.125, 0.2133], ["Ge", 0.125, 0.875, 0.2133], ["Ge", 0.375, 0.625, 0.2133], ["Ge", 0.625, 0.375, 0.2133], ["Ge", 0.875, 0.125, 0.2133], ["Ge", 0.625, 0.875, 0.2133], ["Ge", 0.875, 0.625, 0.2133], ["Ge", 0.0, 0.25, 0.1706], ["Ge", 0.25, 0.0, 0.1706], ["Ge", 0.0, 0.75, 0.1706], ["Ge", 0.25, 0.5, 0.1706], ["Ge", 0.5, 0.25, 0.1706], ["Ge", 0.75, 0.0, 0.1706], ["Ge", 0.5, 0.75, 0.1706], ["Ge", 0.75, 0.5, 0.1706], ["Ge", 0.125, 0.125, 0.128], ["Ge", 0.375, 0.375, 0.128], ["Ge", 0.125, 0.625, 0.128], ["Ge", 0.375, 0.875, 0.128], ["Ge", 0.625, 0.125, 0.128], ["Ge", 0.875, 0.375, 0.128], ["Ge", 0.625, 0.625, 0.128], ["Ge", 0.875, 0.875, 0.128], ["Ge", 0.0047, 0.9989, 0.0831], ["Ge", 0.2464, 0.2515, 0.0848], ["Ge", 0.005, 0.4996, 0.0852], ["Ge", 0.2514, 0.7452, 0.0839], ["Ge", 0.5012, 0.0018, 0.0861], ["Ge", 0.7576, 0.2416, 0.0842], ["Ge", 0.508, 0.4972, 0.0835], ["Ge", 0.7467, 0.7496, 0.085], ["Ge", 0.1316, 0.3825, 0.0401], ["Ge", 0.3723, 0.1227, 0.0452], ["Ge", 0.1234, 0.8652, 0.0406], ["Ge", 0.3883, 0.631, 0.0412], ["Ge", 0.6337, 0.3624, 0.042], ["Ge", 0.8898, 0.1296, 0.038], ["Ge", 0.6256, 0.8817, 0.043], ["Ge", 0.8751, 0.6208, 0.0451], ["Ge", 0.9961, 0.2818, 0.9933], ["Ge", 0.2668, 0.9809, 0.0032], ["Ge", 0.9719, 0.7589, 0.9996], ["Ge", 0.2904, 0.4816, 0.0005], ["Ge", 0.4847, 0.2555, 0.0024], ["Ge", 0.7751, 0.9799, 0.0013], ["Ge", 0.4811, 0.7867, 0.9985], ["Ge", 0.7779, 0.4736, 0.0028], ["O", 0.9527, 0.4724, 0.8734], ["O", 0.343, 0.336, 0.6184], ["Si", 0.9722, 0.2615, 0.8138], ["Ti", 0.7808, 0.6631, 0.5178], ["Si", 0.6004, 0.8175, 0.6227], ["O", 0.8927, 0.8823, 0.4409], ["O", 0.1831, 0.8302, 0.6708], ["Si", 0.9486, 0.2724, 0.6686], ["O", 0.096, 0.3235, 0.825], ["Si", 0.9061, 0.489, 0.6237], ["Ti", 0.0447, 0.8166, 0.8254], ["O", 0.6589, 0.8651, 0.7406], ["O", 0.4931, 0.3414, 0.6777], ["O", 0.5277, 0.5102, 0.483], ["Si", 0.0168, 0.0571, 0.8678], ["O", 0.3868, 0.8753, 0.865], ["O", 0.6923, 0.5604, 0.9706], ["O", 0.482, 0.7132, 0.7306], ["O", 0.5937, 0.2299, 0.8281], ["Si", 0.0702, 0.5974, 0.7604], ["O", 0.7393, 0.786, 0.6201], ["Si", 0.3164, 0.7551, 0.8552], ["Si", 0.1811, 0.4785, 0.4819], ["O", 0.1355, 0.1023, 0.8897], ["O", 0.6239, 0.7349, 0.8237], ["O", 0.9996, 0.6848, 0.9545], ["Si", 0.5824, 0.4315, 0.8755], ["O", 0.261, 0.8654, 0.7483], ["O", 0.8579, 0.3048, 0.7045], ["O", 0.5642, 0.8291, 0.669], ["O", 0.1394, 0.5818, 0.6581], ["O", 0.7676, 0.1373, 0.7894], ["O", 0.3368, 0.667, 0.8931], ["O", 0.1197, 0.5897, 0.8937], ["O", 0.2863, 0.7053, 0.602], ["O", 0.1883, 0.3397, 0.4701], ["O", 0.1239, 0.4977, 0.5254], ["O", 0.0969, 0.466, 0.7334], ["O", 0.8644, 0.3567, 0.8131], ["O", 0.5136, 0.1833, 0.9569], ["O", 0.3099, 0.5394, 0.4836], ["Si", 0.2557, 0.557, 0.9055], ["O", 0.7999, 0.6264, 0.9039], ["Si", 0.4158, 0.4988, 0.5145], ["O", 0.8376, 0.7867, 0.5436], ["O", 0.9729, 0.2093, 0.7684], ["O", 0.9854, 0.3871, 0.6432], ["Si", 0.1809, 0.1569, 0.9316], ["O", 0.55, 0.7529, 0.9536], ["O", 0.3556, 0.094, 0.8085], ["Si", 0.4097, 0.6365, 0.5987], ["O", 0.8868, 0.594, 0.6541], ["O", 0.0791, 0.2469, 0.9495], ["Ti", 0.7673, 0.2465, 0.7463], ["O", 0.7816, 0.4322, 0.6083], ["O", 0.2635, 0.4486, 0.8735], ["O", 0.723, 0.3471, 0.5357], ["O", 0.8076, 0.2153, 0.4792], ["Si", 0.689, 0.1253, 0.8293], ["O", 0.5638, 0.3943, 0.5868], ["O", 0.1944, 0.0488, 0.9631], ["O", 0.7256, 0.0293, 0.9547], ["O", 0.1867, 0.6487, 0.7306], ["O", 0.2157, 0.862, 0.4779], ["Ti", 0.9618, 0.6316, 0.9044], ["O", 0.4645, 0.1006, 0.8839], ["O", 0.4838, 0.1482, 0.5742], ["O", 0.5444, 0.4481, 0.8286], ["Si", 0.8288, 0.4539, 0.8476], ["O", 0.57, 0.9382, 0.5984], ["O", 0.9508, 0.3535, 0.5264], ["Si", 0.6016, 0.766, 0.711], ["O", 0.074, 0.996, 0.728], ["O", 0.8612, 0.1637, 0.5546], ["Ti", 0.3794, 0.7793, 0.7671], ["Ti", 0.8676, 0.6679, 0.7031], ["O", 0.9512, 0.7388, 0.8639], ["Si", 0.2345, 0.9983, 0.4613], ["Si", 0.3897, 0.418, 0.6564], ["Ti", 0.7749, 0.9751, 0.9058], ["O", 0.0668, 0.2148, 0.687], ["O", 0.3691, 0.8831, 0.9809], ["O", 0.6914, 0.5693, 0.5506], ["Si", 0.5626, 0.0766, 0.6074], ["O", 0.8795, 0.982, 0.5985], ["O", 0.6799, 0.165, 0.7109], ["Ti", 0.1156, 0.4643, 0.849], ["O", 0.7057, 0.672, 0.7048], ["Si", 0.5509, 0.3364, 0.7988], ["Ti", 0.1537, 0.7245, 0.6332], ["Ti", 0.1182, 0.843, 0.7218], ["Ti", 0.6485, 0.865, 0.7944], ["O", 0.7249, 0.7129, 0.4682], ["Si", 0.8332, 0.1154, 0.5996], ["O", 0.4203, 0.3074, 0.7823], ["O", 0.9026, 0.3955, 0.4379], ["O", 0.6106, 0.0051, 0.8243], ["O", 0.9083, 0.5733, 0.5076], ["O", 0.2947, 0.4459, 0.6912], ["Ti", 0.4395, 0.3019, 0.5769], ["O", 0.8679, 0.8647, 0.9826], ["O", 0.9706, 0.5307, 0.5822], ["O", 0.3938, 0.363, 0.5282], ["O", 0.5663, 0.5582, 0.8976], ["O", 0.4153, 0.3353, 0.4375], ["O", 0.9491, 0.1696, 0.8494], ["O", 0.5022, 0.3333, 0.8977], ["O", 0.4709, 0.8889, 0.7907], ["Ti", 0.4457, 0.0016, 0.8397], ["O", 0.965, 0.7894, 0.7002], ["O", 0.4237, 0.5419, 0.6349], ["O", 0.8859, 0.3851, 0.9764], ["Si", 0.36, 0.182, 0.7704], ["O", 0.3047, 0.223, 0.9233], ["O", 0.9307, 0.5976, 0.7466], ["Ti", 0.0903, 0.15, 0.7354], ["O", 0.6472, 0.345, 0.7625], ["O", 0.7235, 0.4001, 0.8753], ["O", 0.2961, 0.1216, 0.4741], ["O", 0.8965, 0.1821, 0.6356], ["O", 0.0225, 0.771, 0.6057], ["O", 0.7173, 0.827, 0.8951], ["O", 0.7404, 0.0995, 0.8735], ["O", 0.1049, 0.0437, 0.4466], ["O", 0.505, 0.1021, 0.6508], ["Ti", 0.5305, 0.1914, 0.6944], ["O", 0.2572, 0.5343, 0.9528], ["O", 0.1069, 0.5529, 0.4481], ["Si", 0.9863, 0.488, 0.5367], ["O", 0.1032, 0.5588, 0.8066], ["Si", 0.6905, 0.4396, 0.5714], ["O", 0.5236, 0.7195, 0.5999], ["O", 0.3387, 0.9414, 0.4275], ["O", 0.6936, 0.1305, 0.606], ["O", 0.439, 0.1321, 0.7335], ["O", 0.1787, 0.7922, 0.8515], ["Si", 0.1825, 0.5278, 0.7009], ["Si", 0.4465, 0.2103, 0.914], ["O", 0.9346, 0.9859, 0.8995], ["O", 0.2286, 0.1991, 0.7541], ["O", 0.7962, 0.5757, 0.8263], ["O", 0.394, 0.3737, 0.9869], ["Si", 0.8363, 0.2692, 0.524], ["O", 0.0443, 0.9752, 0.829], ["O", 0.8083, 0.845, 0.8135], ["Ti", 0.769, 0.7254, 0.8478], ["Ti", 0.6531, 0.6538, 0.9287], ["Ti", 0.8767, 0.8257, 0.5957], ["O", 0.4173, 0.58, 0.5533], ["O", 0.0591, 0.7563, 0.7751], ["O", 0.3479, 0.6939, 0.8128]]}, "structure_after_r2scan": {"lattice_angstrom": [[11.361, 0.0, 0.0], [0.0, 11.361, 0.0], [0.0, 0.0, 33.29]], "sites_fractional": [["Ge", 0.9797, 0.9732, 0.416], ["Ge", 0.2442, 0.2725, 0.4438], ["Ge", 0.993, 0.488, 0.4146], ["Ge", 0.2532, 0.7922, 0.4334], ["Ge", 0.4834, 0.0224, 0.4365], ["Ge", 0.7941, 0.2757, 0.4305], ["Ge", 0.4742, 0.4668, 0.4334], ["Ge", 0.7634, 0.7858, 0.4255], ["Ge", 0.1344, 0.355, 0.3816], ["Ge", 0.4049, 0.1133, 0.3756], ["Ge", 0.1221, 0.8617, 0.3783], ["Ge", 0.3762, 0.6263, 0.393], ["Ge", 0.6311, 0.3757, 0.3911], ["Ge", 0.8718, 0.1273, 0.3833], ["Ge", 0.6085, 0.8929, 0.3855], ["Ge", 0.8679, 0.634, 0.3825], ["Ge", 0.9989, 0.2443, 0.3399], ["Ge", 0.2492, 0.0013, 0.3408], ["Ge", 0.995, 0.7432, 0.338], ["Ge", 0.2534, 0.5023, 0.3443], ["Ge", 0.5111, 0.262, 0.3411], ["Ge", 0.7445, 0.0016, 0.3415], ["Ge", 0.4983, 0.7501, 0.344], ["Ge", 0.7463, 0.4999, 0.3428], ["Ge", 0.125, 0.125, 0.2986], ["Ge", 0.375, 0.375, 0.2986], ["Ge", 0.125, 0.625, 0.2986], ["Ge", 0.375, 0.875, 0.2986], ["Ge", 0.625, 0.125, 0.2986], ["Ge", 0.875, 0.375, 0.2986], ["Ge", 0.625, 0.625, 0.2986], ["Ge", 0.875, 0.875, 0.2986], ["Ge", 0.0, 0.0, 0.256], ["Ge", 0.25, 0.25, 0.256], ["Ge", 0.0, 0.5, 0.256], ["Ge", 0.25, 0.75, 0.256], ["Ge", 0.5, 0.0, 0.256], ["Ge", 0.75, 0.25, 0.256], ["Ge", 0.5, 0.5, 0.256], ["Ge", 0.75, 0.75, 0.256], ["Ge", 0.125, 0.375, 0.2133], ["Ge", 0.375, 0.125, 0.2133], ["Ge", 0.125, 0.875, 0.2133], ["Ge", 0.375, 0.625, 0.2133], ["Ge", 0.625, 0.375, 0.2133], ["Ge", 0.875, 0.125, 0.2133], ["Ge", 0.625, 0.875, 0.2133], ["Ge", 0.875, 0.625, 0.2133], ["Ge", 0.0, 0.25, 0.1706], ["Ge", 0.25, 0.0, 0.1706], ["Ge", 0.0, 0.75, 0.1706], ["Ge", 0.25, 0.5, 0.1706], ["Ge", 0.5, 0.25, 0.1706], ["Ge", 0.75, 0.0, 0.1706], ["Ge", 0.5, 0.75, 0.1706], ["Ge", 0.75, 0.5, 0.1706], ["Ge", 0.125, 0.125, 0.128], ["Ge", 0.375, 0.375, 0.128], ["Ge", 0.125, 0.625, 0.128], ["Ge", 0.375, 0.875, 0.128], ["Ge", 0.625, 0.125, 0.128], ["Ge", 0.875, 0.375, 0.128], ["Ge", 0.625, 0.625, 0.128], ["Ge", 0.875, 0.875, 0.128], ["Ge", 0.0042, 0.9983, 0.0842], ["Ge", 0.2457, 0.2531, 0.085], ["Ge", 0.0014, 0.5026, 0.0851], ["Ge", 0.248, 0.7485, 0.0847], ["Ge", 0.4961, 0.0064, 0.0866], ["Ge", 0.755, 0.2427, 0.0863], ["Ge", 0.5036, 0.4987, 0.0842], ["Ge", 0.7449, 0.7506, 0.0861], ["Ge", 0.1292, 0.3841, 0.0408], ["Ge", 0.3679, 0.1255, 0.0433], ["Ge", 0.1204, 0.8666, 0.04], ["Ge", 0.38, 0.631, 0.0423], ["Ge", 0.6259, 0.3589, 0.0443], ["Ge", 0.8839, 0.1275, 0.0416], ["Ge", 0.623, 0.8847, 0.0458], ["Ge", 0.867, 0.6214, 0.0444], ["Ge", 0.9906, 0.2747, 0.9993], ["Ge", 0.264, 0.9806, 0.0016], ["Ge", 0.9611, 0.7644, 0.0009], ["Ge", 0.2801, 0.4887, 0.9993], ["Ge", 0.4774, 0.2624, 0.0011], ["Ge", 0.7655, 0.9873, 0.0041], ["Ge", 0.48, 0.7866, 0.0037], ["Ge", 0.7709, 0.4639, 0.0057], ["O", 0.9166, 0.4972, 0.8735], ["O", 0.3149, 0.3454, 0.6201], ["Si", 0.9429, 0.2829, 0.8136], ["Ti", 0.7503, 0.6722, 0.5177], ["Si", 0.5763, 0.8307, 0.6229], ["O", 0.8784, 0.8818, 0.4427], ["O", 0.1548, 0.8416, 0.6702], ["Si", 0.9069, 0.2797, 0.6679], ["O", 0.0668, 0.3451, 0.8251], ["Si", 0.8709, 0.4951, 0.6231], ["Ti", 0.0058, 0.8357, 0.8234], ["O", 0.6292, 0.8886, 0.7398], ["O", 0.4668, 0.3559, 0.6788], ["O", 0.5042, 0.5053, 0.4843], ["Si", 0.9914, 0.0796, 0.8682], ["O", 0.3409, 0.9038, 0.8626], ["O", 0.6798, 0.5097, 0.9664], ["O", 0.4545, 0.7338, 0.7309], ["O", 0.55, 0.2517, 0.8255], ["Si", 0.0357, 0.6117, 0.7585], ["O", 0.7174, 0.8071, 0.623], ["Si", 0.2791, 0.7782, 0.8543], ["Si", 0.1566, 0.4978, 0.4857], ["O", 0.1156, 0.1156, 0.8891], ["O", 0.5915, 0.7691, 0.8254], ["O", 0.9739, 0.6898, 0.9554], ["Si", 0.5434, 0.4462, 0.8724], ["O", 0.2294, 0.8779, 0.7492], ["O", 0.8239, 0.3225, 0.7046], ["O", 0.5344, 0.8477, 0.6685], ["O", 0.1127, 0.5945, 0.6563], ["O", 0.7386, 0.1683, 0.7929], ["O", 0.2993, 0.6957, 0.894], ["O", 0.0885, 0.6015, 0.8964], ["O", 0.2697, 0.72, 0.6025], ["O", 0.1611, 0.3565, 0.4778], ["O", 0.0975, 0.5254, 0.5283], ["O", 0.0657, 0.4803, 0.7319], ["O", 0.8376, 0.382, 0.8123], ["O", 0.4993, 0.1969, 0.9543], ["O", 0.2869, 0.5545, 0.4853], ["Si", 0.2288, 0.5772, 0.905], ["O", 0.7628, 0.6612, 0.9068], ["Si", 0.3914, 0.5068, 0.5155], ["O", 0.8024, 0.7957, 0.5449], ["O", 0.9428, 0.2264, 0.7689], ["O", 0.9499, 0.3897, 0.6408], ["Si", 0.1655, 0.1548, 0.9324], ["O", 0.5606, 0.7393, 0.9622], ["O", 0.3249, 0.1202, 0.8057], ["Si", 0.391, 0.6471, 0.5988], ["O", 0.8564, 0.5998, 0.654], ["O", 0.0637, 0.2324, 0.9551], ["Ti", 0.7356, 0.2711, 0.7479], ["O", 0.7443, 0.44, 0.6094], ["O", 0.2374, 0.4757, 0.8705], ["O", 0.7048, 0.351, 0.5356], ["O", 0.7948, 0.2186, 0.4799], ["Si", 0.6525, 0.1547, 0.8307], ["O", 0.5342, 0.3945, 0.584], ["O", 0.1935, 0.0376, 0.959], ["O", 0.7079, 0.0453, 0.9602], ["O", 0.1506, 0.6647, 0.7291], ["O", 0.1988, 0.8702, 0.4794], ["Ti", 0.931, 0.6503, 0.904], ["O", 0.4356, 0.1148, 0.8827], ["O", 0.4443, 0.1532, 0.5728], ["O", 0.5001, 0.4681, 0.8265], ["Si", 0.7952, 0.4788, 0.8458], ["O", 0.5377, 0.9448, 0.5965], ["O", 0.9313, 0.3722, 0.5232], ["Si", 0.5728, 0.7872, 0.7108], ["O", 0.0408, 0.0054, 0.7314], ["O", 0.8601, 0.1842, 0.5561], ["Ti", 0.3533, 0.8004, 0.7676], ["Ti", 0.8368, 0.6805, 0.7016], ["O", 0.9199, 0.7598, 0.865], ["Si", 0.2152, 0.0053, 0.461], ["Si", 0.3629, 0.4305, 0.6569], ["Ti", 0.7475, 0.018, 0.9069], ["O", 0.0228, 0.2146, 0.6849], ["O", 0.3722, 0.8819, 0.9831], ["O", 0.6636, 0.5725, 0.5494], ["Si", 0.5368, 0.0853, 0.6023], ["O", 0.8614, 0.9947, 0.5972], ["O", 0.6437, 0.1817, 0.7167], ["Ti", 0.0863, 0.4857, 0.8481], ["O", 0.6758, 0.6922, 0.705], ["Si", 0.5137, 0.3593, 0.7955], ["Ti", 0.1315, 0.7374, 0.6317], ["Ti", 0.0872, 0.8538, 0.7214], ["Ti", 0.6247, 0.8936, 0.7937], ["O", 0.6975, 0.7212, 0.4676], ["Si", 0.8073, 0.1256, 0.5967], ["O", 0.3892, 0.3271, 0.7749], ["O", 0.8861, 0.3989, 0.4385], ["O", 0.5836, 0.0291, 0.8253], ["O", 0.8818, 0.5903, 0.5064], ["O", 0.2679, 0.4632, 0.6915], ["Ti", 0.4043, 0.3081, 0.5768], ["O", 0.862, 0.8758, 0.9867], ["O", 0.9311, 0.5409, 0.5816], ["O", 0.3566, 0.3742, 0.5292], ["O", 0.524, 0.5663, 0.8982], ["O", 0.3849, 0.3363, 0.436], ["O", 0.925, 0.1938, 0.8504], ["O", 0.4691, 0.3464, 0.8957], ["O", 0.4425, 0.9153, 0.7898], ["Ti", 0.4122, 0.0235, 0.8365], ["O", 0.9356, 0.8006, 0.6988], ["O", 0.4016, 0.5514, 0.6348], ["O", 0.8815, 0.376, 0.9824], ["Si", 0.3254, 0.2011, 0.7656], ["O", 0.2836, 0.2333, 0.9273], ["O", 0.8957, 0.6099, 0.7458], ["Ti", 0.0537, 0.1613, 0.7346], ["O", 0.6204, 0.3752, 0.7634], ["O", 0.6867, 0.4227, 0.8719], ["O", 0.2736, 0.1348, 0.4706], ["O", 0.8379, 0.1901, 0.6381], ["O", 0.9978, 0.7799, 0.6043], ["O", 0.7017, 0.88, 0.8894], ["O", 0.7032, 0.1444, 0.8757], ["O", 0.0843, 0.0472, 0.4478], ["O", 0.5013, 0.1189, 0.6477], ["Ti", 0.5026, 0.2041, 0.6931], ["O", 0.2456, 0.5414, 0.9514], ["O", 0.0846, 0.5636, 0.4498], ["Si", 0.9583, 0.5063, 0.5361], ["O", 0.0684, 0.5774, 0.8054], ["Si", 0.6619, 0.4428, 0.5701], ["O", 0.5093, 0.7239, 0.6012], ["O", 0.3248, 0.9475, 0.4302], ["O", 0.6666, 0.1315, 0.591], ["O", 0.3979, 0.1435, 0.7283], ["O", 0.1395, 0.8028, 0.8489], ["Si", 0.1525, 0.5425, 0.6998], ["Si", 0.4221, 0.2226, 0.9132], ["O", 0.9077, 0.0206, 0.902], ["O", 0.1918, 0.2189, 0.7513], ["O", 0.7608, 0.6046, 0.8282], ["O", 0.395, 0.3898, 0.9895], ["Si", 0.8225, 0.2806, 0.5234], ["O", 0.0112, 0.9939, 0.8298], ["O", 0.7829, 0.8647, 0.8109], ["Ti", 0.7352, 0.7578, 0.8493], ["Ti", 0.629, 0.6238, 0.9335], ["Ti", 0.8524, 0.838, 0.5954], ["O", 0.3989, 0.5905, 0.5536], ["O", 0.0226, 0.772, 0.7735], ["O", 0.3221, 0.7155, 0.8134]]}, "definitions": "The barrier for holes is the channel's valence edge less the insulator's, and that for electrons is the insulator's conduction edge less the channel's. By our own rule, the glass's valence edge passes over one filled level for every 20 anions, which in oxides usually puts it 0.2 to 0.7 eV under the highest, and with nitrogen can put it further. Its conduction edge passes over up to as many empty levels that are spread over fewer than ten atoms.", "run_times": ["r²SCAN and HSE06 on the channel's crystal in our DFT code (8 atoms): 44 s on 16 vCPUs (Intel Xeon).", "melt, quench and vibrations of the glass with PET-MAD, 6 runs (111 atoms): 844 to 1,694 s each on 4 vCPUs (AMD EPYC, Intel Xeon).", "r²SCAN relaxation of the glass in our DFT code, 6 runs (111 atoms): 128 to 650 s each on 16 vCPUs (AMD EPYC).", "levels of the glass in our DFT code, once with HSE06 and twice with dielectric-dependent PBE0, 6 runs (111 atoms): 292 to 588 s each on 16 vCPUs (AMD EPYC, Intel Xeon).", "melt and quench of the insulator on the channel with PET-MAD, 10 runs (239 atoms): 868 to 1,263 s each on 16 vCPUs (AMD EPYC).", "r²SCAN relaxation of the stack in our DFT code, 10 runs (239 atoms): 219 to 522 s each on 16 vCPUs (AMD EPYC, Intel Xeon)."]}